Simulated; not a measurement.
{"formula": "LaSc2Zn", "space_group": "Immm", "property": "relaxed structure and formation energy", "method": {"name": "r²SCAN", "program": "dft", "known_error": "On alloys and other crystals with few anions or none in our tests, it missed measured formation enthalpies by 0.05 eV per atom and volumes by 1.5% on average. Its competing phases and elements may have used any of our builds. Put on one zero, their energies agreed within 0.13 meV per atom in nine of ten, but about one magnetic run in fifty ended in another state."}, "notes": ["A learned potential took the relaxation's first steps, and DFT finished it. No distortion of lower symmetry was looked for, except any that an order of spins or orbitals brings, so the crystal may be unstable against one.", "The hull is built from a list of measured and predicted phases of these elements, in the same method. Most of those were relaxed by a learned potential and then loosely by DFT, which in a few left the potential's cell as it was.", "In our tests the cohesive energies of 22 transition metals missed by 0.4 eV per atom on average, and a compound carries its elements' errors in proportion.", "The states at the Fermi level are averaged over about 0.1 eV.", "The formation energy is relative to double hcp La, hcp Sc (ferromagnetic in r²SCAN, unlike the real metal; the moments lower that metal by about 40 meV per Sc atom) and hcp Zn.", "Our list of phases has no other structure of this formula, so none was compared."], "caution": "Some of these results are doubtful; see the notes after them.", "values": {"formation_energy_eV_per_atom": -0.13, "energy_above_hull_meV_per_atom": 92, "cohesive_energy_eV_per_atom": 3.49, "band_gap_eV": 0.0, "states_at_fermi_level_per_eV_per_atom": 1.01, "unenhanced_sommerfeld_coefficient_mJ_per_K2_per_mol_of_atoms": 2.39, "density_g_per_cm3": 4.83, "volume_Å3_per_atom": 25.27, "magnetic_order": "antiferromagnetic", "kind_of_order_is_decided_in_this_method": true, "net_moment_μB_per_formula_unit": 0.0, "dimensions_of_bonding": 3, "is_polar": false, "nearest_neighbours_Å": {"Sc–Zn": 2.86, "La–Zn": 3.22}, "neighbours": {"La": "4 Zn at 3.22 Å, 2 La at 3.47 Å and 8 Sc (4 at 3.54 and 4 at 3.56 Å)", "Sc": "2 Zn at 2.86 Å (75° apart), 6 Sc (4 at 3.32 and 2 at 3.47 Å) and 4 La (2 at 3.54 and 2 at 3.56 Å) [anticuboctahedron]", "Zn": "4 Sc at 2.86 Å and 4 La at 3.22 Å"}, "shortest_distances_of_other_pairs_Å": {"Zn–Zn": 3.47}, "lowest_mixture_of_other_formulas": [{"formula": "Sc2Zn", "space_group": "Pnma", "share_of_atoms": 0.75, "formation_energy_eV_per_atom": -0.295, "structure_is_from": "OQMD"}, {"formula": "La", "share_of_atoms": 0.25}], "energy_above_that_mixture_meV_per_atom": 92}, "structure": {"cell": {"a": 3.465, "b": 5.421, "c": 10.762}, "sites": [["La", "2a", 0, 0, 0], ["Sc", "4j", 0.5, 0, 0.2887], ["Zn", "2c", 0.5, 0.5, 0]], "relaxed_in": "r²SCAN", "before_relaxation": {"source": "a calculated one from the Alexandria database", "space_group": "Immm", "cell": {"a": 3.492, "b": 5.367, "c": 10.719}, "sites": [["La", "2a", 0, 0, 0], ["Sc", "4j", 0.5, 0, 0.2853], ["Zn", "2c", 0.5, 0.5, 0]]}}, "notes_on_the_results": {"notes": ["Only some starts reach its moments, and DFT often gives such a metal moments that the real one lacks, so this one's may not be real."]}, "run_times": {"relaxation_and_ground_state": ["The learned potential PET-MAD, first guess at the structure, which DFT may not use (4 atoms): 11 s on 4 vCPUs (AMD EPYC).", "r²SCAN single point, 13 runs: from 9 s (4 atoms, 480 k-points, light settings) to 42 s (4 atoms, 432 k-points, spin-polarised, light settings) on 4 vCPUs (Intel Xeon), summing to 5.1 min.", "r²SCAN single point, 8 runs (8 atoms, spin-polarised): from 11 s (240 k-points, light settings) to 68 s (1,280 k-points) on 16 vCPUs (Intel Xeon), summing to 3.0 min.", "r²SCAN relaxation, 4 runs: from 9 s (4 atoms, 432 k-points, spin-polarised, 6 steps) to 28 s (4 atoms, 2,560 k-points, 5 steps) on 16 vCPUs, summing to 79 s.", "r²SCAN single point with band energies (8 atoms, 1,280 k-points, bands at 208 k-points, spin-polarised): 1.7 min on 16 vCPUs (Intel Xeon).", "Together these used 1.9 vCPU-hours."]}}